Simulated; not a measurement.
{"material": "amorphous SiO₂/largely crystalline HfO₂ with an oxide layer of 75% Mg and 25% Ca", "family": "dipole layers between amorphous silica and largely crystalline hafnia", "design": {"dopant": "Mg", "codopant": "Ca", "share": 25}, "added_cations_1e14_per_cm2": {"Ca": 1.81, "Mg": 5.44}, "method": "Learned potentials made this structure. NEP89 quenched the two films, and PET-MAD relaxed them, and then, with every mass set to 25 u, melted the middle of the stack at 5000 K, held it at 3200 K for 4.5 ps, cooled it to 1400 K in 9 ps and then to 100 K, and relaxed it. r²SCAN at 500 eV (PAW, Γ point, dipole correction) then relaxed it for up to 12 steps, towards 0.12 eV/Å. Atoms tagged 0 stayed where the potentials put them, and those tagged 2 moved as one body. The undoped stacks' and crystalline oxides' values were calculated beforehand in the DFT code, with the same PAW files. A threshold shift is the vacuum step of a blank, which is the same stack with a layer of HfO₂, less this stack's.", "check_against_measurements": "This method missed its check: for six elements, differences between mean shifts were 0.32 V off, where 0.25 was allowed and predicting no change gives 0.44. That supports a large change's direction, and not its size. The other quantities are unchecked. No measured shift was compared for Ca.", "limits": "There is no silicon channel, gate metal or fixed charge, and the layer was put at the interface by hand. The potentials have no explicit long-range electrostatics. PET-MAD's energies favour large dipoles more than r²SCAN's do, so it probably exaggerates differences between layers. The slab's free faces can set its gap. The melt's height is fixed by an assumed volume for each oxide, which the added thickness mostly repeats.", "note": "This is one small glass. Its step scatters from glass to glass by 0.6 to 1.2 V, depending on the layer, so only the mean of many is a prediction. A state's shares are as the DFT code divides it among the atoms, and another division would give other shares.", "zero_of_the_shifts": "The blank only adds HfO₂ to HfO₂, which should shift nothing, yet its vacuum step lies 0.26 ± 0.05 V from that of the stack with no layer, for an unknown cause. So the zero of these shifts is unsure by about that much, and those from the blank were mostly more negative than the measured ones.", "threshold_shift_of_all_cells_V": {"mean": -0.391, "standard_error": 0.074, "cells": 128, "mean_from_the_stack_with_no_layer": -0.126}, "r2SCAN": {"vacuum_step_hafnia_less_silica_eV": -0.464, "slab_gap_eV": 4.317, "highest_filled_state_shares": {"O": 0.95, "Si": 0.02, "Hf": 0.01, "Mg": 0.02, "Ca": 0.0}, "lowest_empty_state_shares": {"O": 0.57, "Si": 0.11, "Hf": 0.23, "Mg": 0.08, "Ca": 0.01}, "threshold_shift_V": -1.535, "largest_force_left_eV_per_angstrom": 1.164, "dopants": {"Ca": {"effective_coordination_number": 4.82, "oxygen_bond_angstrom": 2.304, "share_of_its_oxygens_on_Si": 0.73, "share_of_its_oxygens_on_Hf": 0.45}, "Mg": {"effective_coordination_number": 3.82, "oxygen_bond_angstrom": 2.0, "share_of_its_oxygens_on_Si": 0.77, "share_of_its_oxygens_on_Hf": 0.36}}, "Si_O_Si_bridges": 39, "oxygens_on_one_Si": 18, "O_O_bonds": 0}, "HSE06_on_that_structure": {"vacuum_step_hafnia_less_silica_eV": -0.546, "slab_gap_eV": 5.332}, "structure_from_the_learned_potentials": {"cell_angstrom": [10.5, 10.5, 28.0], "elements": "O O O O Si O O Si O O O Si O O Si O O Si O O O O O O O O O O Si O Si O Si O O Si O Si O O O O Si O Si O O Si O O Si Si Si O O Si O O O O O Si Si O Si Si O Si Si Si O O O O O O O O O O O Hf Hf O Hf Hf O O O O O O O O O O O O O Hf O Hf O Hf O O O Hf O O O O Hf O O O O O Hf O Hf O Hf Hf Hf Hf Hf Hf Hf Hf O O O Hf Hf O O Hf O O O Hf O Hf O O O Mg O Mg O Mg Mg Mg O Ca O O Mg Ca", "tags": "1011110101001111001100110100100110001000100101010101011100000001010010011121111122212121112221212222221212111222111122121121111121221222222211121111111111111111", "positions_angstrom": [[1.421, 1.857, 9.849], [8.316, 8.392, 5.348], [4.109, 7.021, 15.427], [9.206, 8.706, 17.025], [9.631, 5.601, 11.751], [10.389, 8.979, 11.66], [6.318, 6.711, 5.17], [2.521, 10.289, 13.761], [1.421, 1.264, 5.424], [3.364, 10.051, 9.94], [6.534, 1.057, 5.848], [5.37, 5.598, 5.861], [4.555, 1.909, 9.77], [3.215, 7.367, 9.168], [1.916, 5.0, 12.304], [0.354, 4.43, 11.866], [9.181, 1.003, 5.49], [1.27, 0.757, 8.721], [0.034, 3.358, 14.85], [3.797, 0.006, 12.818], [0.269, 9.429, 5.624], [5.67, 9.144, 5.656], [10.472, 6.711, 12.638], [2.215, 6.276, 11.221], [2.613, 5.385, 7.464], [0.699, 9.848, 9.484], [7.86, 4.992, 8.026], [8.038, 2.604, 7.206], [5.668, 7.493, 15.096], [3.978, 0.631, 5.624], [2.709, 4.539, 6.08], [9.365, 6.061, 10.196], [3.718, 6.512, 10.635], [3.137, 3.019, 6.378], [5.168, 0.045, 7.922], [8.206, 8.943, 8.249], [4.567, 7.451, 11.538], [0.126, 0.5, 6.007], [1.202, 4.577, 5.488], [2.591, 0.856, 7.794], [9.3, 3.598, 9.652], [9.595, 8.329, 7.67], [6.825, 8.054, 5.931], [7.106, 7.039, 18.859], [2.78, 1.459, 6.293], [9.464, 0.87, 10.972], [8.992, 4.563, 5.686], [0.344, 8.237, 13.007], [10.44, 6.802, 5.696], [1.488, 1.04, 13.52], [10.389, 5.257, 6.169], [10.324, 9.056, 15.853], [3.793, 6.082, 8.305], [2.11, 5.571, 13.796], [8.313, 5.302, 12.65], [9.772, 9.931, 10.497], [3.939, 5.173, 5.193], [8.042, 10.459, 7.683], [7.034, 8.044, 7.56], [0.086, 0.824, 7.619], [4.993, 6.322, 7.262], [9.786, 8.22, 6.054], [7.77, 4.099, 6.676], [8.5, 9.109, 9.83], [9.235, 4.966, 8.895], [4.196, 0.578, 9.08], [6.305, 4.276, 6.018], [5.329, 0.082, 6.299], [7.577, 5.274, 14.168], [7.97, 1.132, 6.571], [10.423, 5.112, 7.803], [4.318, 5.332, 9.67], [4.557, 5.319, 17.416], [9.869, 3.549, 19.226], [5.71, 7.038, 22.776], [9.803, 7.062, 19.094], [4.68, 1.728, 17.131], [7.173, 3.423, 19.117], [2.066, 1.963, 16.901], [4.214, 8.842, 17.363], [8.473, 1.786, 21.014], [1.753, 8.783, 22.402], [4.339, 0.035, 21.303], [2.056, 5.307, 16.96], [9.586, 3.536, 21.303], [5.988, 5.208, 18.793], [5.751, 5.281, 20.82], [7.27, 3.772, 14.587], [9.858, 0.025, 19.115], [9.814, 5.25, 17.261], [8.152, 7.032, 22.829], [2.9, 0.034, 22.827], [3.224, 5.285, 21.015], [6.1, 6.083, 14.239], [0.459, 7.036, 22.774], [1.876, 3.572, 18.861], [5.71, 3.534, 22.778], [0.502, 8.782, 20.817], [2.901, 3.534, 22.83], [1.752, 5.284, 22.402], [8.152, 0.034, 22.827], [7.005, 8.783, 22.404], [4.16, 3.632, 15.445], [1.753, 1.782, 22.403], [4.622, 3.45, 19.097], [0.501, 5.285, 20.816], [1.834, 10.478, 18.576], [0.451, 8.747, 18.687], [1.838, 7.144, 18.789], [3.223, 1.786, 21.014], [8.475, 8.784, 21.013], [8.472, 5.285, 21.012], [8.286, 6.774, 17.188], [7.033, 10.333, 18.417], [10.022, 0.118, 15.64], [4.563, 7.028, 19.175], [8.151, 3.536, 22.83], [5.751, 1.776, 20.821], [3.368, 6.939, 17.4], [0.5, 1.775, 20.818], [3.409, 3.604, 17.325], [10.096, 8.343, 14.435], [7.003, 1.782, 22.405], [5.85, 8.716, 18.641], [3.36, 0.156, 17.284], [0.761, 5.328, 18.688], [0.778, 1.823, 18.727], [8.561, 3.512, 17.628], [4.338, 3.535, 21.307], [6.029, 1.667, 18.69], [2.901, 7.034, 22.828], [5.751, 8.782, 20.82], [3.05, 3.927, 12.076], [9.589, 0.035, 21.301], [7.004, 5.284, 22.405], [3.223, 8.784, 21.013], [0.46, 3.536, 22.772], [4.338, 7.036, 21.304], [5.711, 0.035, 22.776], [0.46, 0.034, 22.774], [9.969, 2.002, 17.231], [0.751, 1.731, 15.327], [8.539, 6.164, 15.161], [9.589, 7.035, 21.301], [6.508, 7.713, 16.511], [7.233, 5.015, 17.191], [2.775, 10.351, 15.364], [2.085, 8.649, 10.169], [5.819, 8.747, 14.161], [10.308, 2.558, 10.762], [7.309, 2.004, 16.976], [4.942, 8.993, 12.553], [3.965, 5.258, 14.418], [5.964, 2.838, 15.615], [4.602, 0.085, 19.169], [0.325, 5.475, 15.133], [1.13, 8.537, 16.664], [1.85, 8.818, 13.266], [8.658, 0.346, 17.382], [3.138, 1.859, 11.504]]}, "structure_after_r2SCAN": {"cell_angstrom": [10.5, 10.5, 28.0], "elements": "O O O O Si O O Si O O O Si O O Si O O Si O O O O O O O O O O Si O Si O Si O O Si O Si O O O O Si O Si O O Si O O Si Si Si O O Si O O O O O Si Si O Si Si O Si Si Si O O O O O O O O O O O Hf Hf O Hf Hf O O O O O O O O O O O O O Hf O Hf O Hf O O O Hf O O O O Hf O O O O O Hf O Hf O Hf Hf Hf Hf Hf Hf Hf Hf O O O Hf Hf O O Hf O O O Hf O Hf O O O Mg O Mg O Mg Mg Mg O Ca O O Mg Ca", "tags": "1011110101001111001100110100100110001000100101010101011100000001010010011121111122212121112221212222221212111222111122121121111121221222222211121111111111111111", "positions_angstrom": [[1.422, 1.919, 9.79], [8.316, 8.392, 5.348], [4.209, 6.64, 15.125], [9.389, 8.284, 16.675], [9.702, 5.405, 11.361], [9.91, 9.14, 11.909], [6.318, 6.711, 5.17], [2.566, 10.159, 13.315], [1.421, 1.264, 5.424], [3.348, 10.159, 9.889], [6.534, 1.057, 5.848], [5.37, 5.598, 5.861], [4.543, 2.024, 9.623], [3.3, 7.396, 9.156], [2.031, 5.042, 12.212], [0.587, 4.382, 11.66], [9.181, 1.003, 5.49], [1.27, 0.757, 8.721], [0.057, 3.036, 14.458], [3.963, -0.054, 12.583], [0.269, 9.429, 5.624], [5.67, 9.144, 5.656], [10.548, 6.656, 12.102], [2.429, 6.286, 11.187], [2.613, 5.385, 7.464], [0.69, 9.868, 9.62], [7.86, 4.992, 8.026], [8.038, 2.604, 7.206], [5.745, 7.19, 14.858], [3.978, 0.631, 5.624], [2.709, 4.539, 6.08], [9.368, 6.246, 9.948], [3.908, 6.542, 10.596], [3.137, 3.019, 6.378], [5.168, 0.045, 7.922], [8.206, 8.943, 8.249], [4.815, 7.53, 11.379], [0.126, 0.5, 6.007], [1.202, 4.577, 5.488], [2.591, 0.856, 7.794], [9.305, 3.9, 10.13], [9.595, 8.329, 7.67], [6.825, 8.054, 5.931], [7.079, 6.633, 18.615], [2.78, 1.459, 6.293], [9.358, 0.955, 10.808], [8.992, 4.563, 5.686], [0.348, 8.091, 12.675], [10.44, 6.802, 5.696], [1.582, 0.945, 13.083], [10.389, 5.257, 6.169], [10.544, 8.727, 15.576], [3.793, 6.082, 8.305], [2.082, 5.58, 13.708], [8.492, 5.102, 12.411], [9.676, 9.966, 10.536], [3.939, 5.173, 5.193], [8.042, 10.459, 7.683], [7.034, 8.044, 7.56], [0.086, 0.824, 7.619], [4.993, 6.322, 7.262], [9.786, 8.22, 6.054], [7.77, 4.099, 6.676], [8.446, 9.12, 9.82], [9.235, 4.966, 8.895], [4.179, 0.66, 9.017], [6.305, 4.276, 6.018], [5.329, 0.082, 6.299], [7.684, 5.057, 13.88], [7.97, 1.132, 6.571], [10.423, 5.112, 7.803], [4.396, 5.322, 9.623], [4.546, 4.888, 17.07], [9.816, 3.097, 18.876], [5.656, 6.61, 22.434], [9.759, 6.672, 18.75], [4.566, 1.262, 16.8], [7.119, 2.99, 18.754], [1.993, 1.554, 16.539], [4.182, 8.437, 17.012], [8.418, 1.359, 20.671], [1.698, 8.356, 22.06], [4.285, -0.393, 20.961], [2.047, 4.892, 16.629], [9.532, 3.109, 20.961], [5.962, 4.81, 18.457], [5.697, 4.853, 20.478], [7.341, 3.552, 14.291], [9.804, -0.384, 18.756], [9.81, 4.822, 16.96], [8.098, 6.605, 22.486], [2.846, -0.394, 22.484], [3.169, 4.857, 20.672], [6.237, 5.892, 13.896], [0.405, 6.608, 22.432], [1.845, 3.147, 18.514], [5.656, 3.106, 22.436], [0.448, 8.355, 20.475], [2.846, 3.106, 22.488], [1.698, 4.856, 22.06], [8.097, -0.394, 22.484], [6.95, 8.355, 22.061], [4.19, 3.231, 15.09], [1.698, 1.354, 22.06], [4.577, 3.016, 18.739], [0.446, 4.857, 20.474], [1.827, 10.158, 18.366], [0.461, 8.37, 18.408], [1.8, 6.715, 18.442], [3.169, 1.358, 20.672], [8.42, 8.356, 20.671], [8.418, 4.858, 20.67], [8.336, 6.412, 16.993], [6.997, 9.924, 18.046], [10.06, -0.304, 15.163], [4.524, 6.611, 18.821], [8.097, 3.108, 22.488], [5.696, 1.348, 20.478], [3.363, 6.524, 17.063], [0.446, 1.348, 20.476], [3.398, 3.165, 16.974], [10.62, 7.832, 14.255], [6.949, 1.355, 22.062], [5.812, 8.315, 18.306], [3.235, -0.305, 16.93], [0.759, 4.901, 18.358], [0.711, 1.426, 18.384], [8.508, 3.1, 17.283], [4.283, 3.108, 20.964], [5.944, 1.24, 18.325], [2.846, 6.606, 22.486], [5.697, 8.354, 20.478], [3.266, 4.009, 12.213], [9.535, -0.393, 20.959], [6.949, 4.856, 22.062], [3.169, 8.356, 20.671], [0.406, 3.108, 22.43], [4.284, 6.608, 20.961], [5.656, -0.392, 22.434], [0.405, -0.393, 22.432], [9.905, 1.573, 16.831], [0.713, 1.392, 14.956], [8.6, 5.924, 14.929], [9.535, 6.607, 20.959], [6.543, 7.342, 16.311], [7.255, 4.669, 16.901], [2.629, 9.998, 14.919], [2.232, 8.712, 10.355], [5.917, 8.576, 14.113], [10.396, 2.518, 10.874], [7.229, 1.615, 16.596], [5.213, 8.999, 12.474], [3.975, 4.898, 14.084], [6.024, 2.511, 15.215], [4.562, -0.354, 18.825], [0.297, 5.148, 14.883], [1.353, 8.418, 16.487], [1.874, 8.803, 12.449], [8.608, -0.074, 17.005], [3.25, 1.959, 11.434]]}, "run_times": ["melt and quench of 2 cells with the learned potential PET-MAD, 64 runs (160 atoms): 2,763 to 6,867 s each on 4 vCPUs (AMD EPYC).", "r²SCAN relaxation, 128 runs (160 atoms): 96 to 1,149 s each on 16 vCPUs (AMD EPYC, Intel Xeon).", "HSE06 single point, 4 runs (160 atoms): 396 to 776 s each on 16 vCPUs (AMD EPYC, Intel Xeon)."]}